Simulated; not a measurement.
{"formula": "La3IrAs", "space_group": "Cmcm", "property": "Bader charges", "method": {"name": "r²SCAN+rVV10, with Bader's analysis of the density", "program": "our DFT code", "known_error": "In our tests on over 100 crystals, our DFT code's and VASP's mean charges of an element differed by 0.01 e in the median, and by about 0.3 e at most, in perchlorates, where our DFT code's match a calculation with all the electrons."}, "notes": ["A Bader charge is not an oxidation state: in a salt it's usually smaller, and in an alloy it also counts how the atoms share the space.", "Our own script averages the atoms' charges, and gives any maximum of the density on a bond between two like atoms of a non-metal or metalloid to those atoms.", "Electrons between the atoms, as in an electride, count as an atom's unless the density has a maximum there.", "The values leave out spin–orbit coupling."], "caution": "The crystal's structure or ground state is in some doubt; see the notes after the results.", "values": {"mean_charges_e": {"La": 1.27, "Ir": -2.07, "As": -1.74}, "mean_basin_volumes_Å3": {"La": 25.8, "Ir": 33.6, "As": 34.9}}, "structure": {"cell": {"a": 4.236, "b": 13.087, "c": 10.538}, "sites": [["La", "4c", 0, 0.0776, 0.25], ["La", "8f", 0, 0.3567, 0.0583], ["Ir", "4a", 0, 0, 0], ["As", "4c", 0, 0.7505, 0.25]], "relaxed_in": "r²SCAN+rVV10", "starting_structure": "a calculated one from the Open Quantum Materials Database"}, "ground_state": {"method": "r²SCAN+rVV10", "program": "our DFT code", "energy_above_hull_meV_per_atom": 112, "magnetic_order": "ferromagnetic", "kind_of_order_is_decided_in_this_method": false}, "notes_on_the_results": {"notes": ["The remaining notes are on the crystal's structure and ground state.", "The magnetic order is undecided, since no order with opposed spins was tried. DFT often gives a metal weak moments that the real one lacks, so this one's may not be real."]}, "run_times": {"this_property": ["Our DFT code, r²SCAN+rVV10 single point with Bader charges, 2 runs (10 atoms, 288 k-points, spin-polarised): 74 s to 2.3 min each on 16 vCPUs (Intel Xeon)."]}}